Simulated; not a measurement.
{"material": "amorphous SiO₂/largely crystalline HfO₂ with an oxide layer of Ga, at 10.9×10¹⁴ cations/cm²", "family": "thinner and thicker dipole layers between amorphous silica and largely crystalline hafnia", "design": {"dopant": "Ga", "codopant": null, "share": 50, "cations": 12}, "added_cations_1e14_per_cm2": {"Ga": 10.88}, "method": "Learned potentials made this structure. NEP89 quenched the two films, and PET-MAD relaxed them, and then, with every mass set to 25 u, melted the middle of the stack at 5000 K, held it at 3200 K for 4.5 ps, cooled it to 1400 K in 9 ps and then to 100 K, and relaxed it. r²SCAN at 500 eV (PAW, Γ point, dipole correction) then relaxed it for up to 12 steps, towards 0.12 eV/Å. Atoms tagged 0 stayed where the potentials put them, and those tagged 2 moved as one body. The undoped stacks' and crystalline oxides' values were calculated beforehand in the DFT code, with the same PAW files. A threshold shift is the vacuum step of a blank, which is the same stack with a layer of HfO₂, less this stack's. The blank's layer has as many cations as this one. What HSE06 adds to the blank is taken from a blank with eight. No cell was tested for whether bonds still join the silica to the hafnia.", "check_against_measurements": "At this dose the method failed its check. With La, Al and Y, mean shifts from the blank were 0.37 V off, where predicting no shift gives 0.29, though the three came out in the measured order. From the stack with no layer, which wasn't the check's zero, they were 0.20 V off. The measured values were interpolated or scaled from other doses, and the other elements and quantities are unchecked at this one. No measured shift was compared for Ga.", "limits": "There is no silicon channel, gate metal or fixed charge, and the layer was put at the interface by hand. The potentials have no explicit long-range electrostatics. PET-MAD's energies favour large dipoles more than r²SCAN's do, so it probably exaggerates differences between layers. The slab's free faces can set its gap. The melt's height is fixed by an assumed volume for each oxide, which the added thickness mostly repeats.", "note": "This is one small glass. Its step scatters from glass to glass by 0.6 to 1.2 V, depending on the layer, so only the mean of many is a prediction. A state's shares are as the DFT code divides it among the atoms, and another division would give other shares.", "zero_of_the_shifts": "The blank only adds HfO₂ to HfO₂, which should shift nothing, yet its vacuum step lies 0.41 ± 0.05 V from that of the stack with no layer, for an unknown cause. So the zero of these shifts is unsure by about that much, and those from the blank were mostly more negative than the measured ones.", "threshold_shift_of_all_cells_V": {"mean": 0.132, "standard_error": 0.076, "cells": 128, "mean_from_the_stack_with_no_layer": 0.542}, "r2SCAN": {"vacuum_step_hafnia_less_silica_eV": -1.896, "slab_gap_eV": 3.765, "highest_filled_state_shares": {"Si": 0.01, "O": 0.94, "Hf": 0.01, "Ga": 0.04}, "lowest_empty_state_shares": {"Si": 0.02, "O": 0.57, "Hf": 0.08, "Ga": 0.32}, "threshold_shift_V": -0.075, "largest_force_left_eV_per_angstrom": 0.071, "dopants": {"Ga": {"effective_coordination_number": 3.96, "oxygen_bond_angstrom": 1.856, "share_of_its_oxygens_on_Si": 0.25, "share_of_its_oxygens_on_Hf": 0.53}}, "Si_O_Si_bridges": 44, "oxygens_on_one_Si": 8, "O_O_bonds": 0}, "structure_from_the_learned_potentials": {"cell_angstrom": [10.5, 10.5, 29.0], "elements": "Si O Si O O Si Si O Si O O O O Si O Si O O O O Si O Si O O Si Si Si O O O O Si O O Si O O O Si O O O Si O Si O O O O O O O Si Si O O O O O O O Si Si Si O Si O O Si O O O Hf O O O Hf Hf O Hf O O O O O O O O O O Hf O O O Hf O O O Hf O O O O O Hf O O O Hf O Hf O Hf Hf O Hf O O O O O Hf Hf O Hf Hf O O O Hf O Hf Hf O O Hf O O O Hf O Hf Hf O Ga O Ga Ga O Ga Ga O O O Ga O Ga Ga O O Ga O O Ga O O Ga O O Ga O O O", "tags": "000011000110111111111010000111101010110101001101010011001110000000001100122111212212122122211111112122112221221221221211122211112212211221222111111111111111111111111111111111", "positions_angstrom": [[4.75, 7.036, 8.495], [2.42, 5.132, 5.749], [0.911, 1.338, 6.014], [9.968, 1.146, 5.245], [7.585, 0.35, 11.922], [7.459, 5.775, 9.14], [4.015, 5.354, 6.127], [6.361, 6.863, 8.705], [9.177, 10.267, 5.678], [10.207, 8.424, 9.571], [5.23, 1.906, 11.836], [8.077, 5.046, 7.848], [3.893, 5.283, 12.866], [4.433, 0.831, 10.948], [6.927, 4.774, 10.305], [10.139, 5.965, 12.76], [2.846, 4.924, 10.437], [10.025, 6.034, 14.332], [4.554, 0.932, 9.33], [2.225, 8.572, 9.309], [1.663, 4.546, 9.357], [4.184, 5.686, 7.736], [6.735, 9.4, 11.804], [8.884, 2.545, 7.96], [4.571, 6.675, 5.339], [6.017, 2.934, 6.102], [1.333, 4.062, 6.343], [8.177, 1.294, 10.648], [8.975, 4.973, 12.178], [8.116, 2.738, 11.316], [5.178, 9.839, 11.329], [9.097, 10.41, 7.318], [2.586, 4.766, 12.057], [2.568, 8.235, 5.358], [2.812, 0.99, 11.139], [8.727, 3.839, 6.987], [1.314, 7.938, 15.531], [7.068, 1.104, 9.522], [7.56, 3.459, 5.897], [9.136, 7.778, 10.59], [10.188, 4.301, 6.35], [6.679, 7.673, 16.321], [1.618, 2.688, 5.508], [0.97, 7.788, 8.711], [1.051, 6.092, 9.008], [1.671, 2.164, 11.472], [4.386, 8.223, 7.435], [0.54, 1.44, 12.388], [6.209, 0.022, 7.354], [9.541, 0.901, 9.831], [0.701, 8.116, 7.176], [10.209, 9.089, 5.158], [1.107, 3.148, 10.22], [5.175, 4.777, 13.746], [6.171, 10.5, 5.724], [0.667, 1.459, 7.614], [8.733, 6.441, 9.824], [6.443, 4.328, 12.802], [4.377, 7.228, 10.044], [5.818, 1.536, 5.263], [7.659, 10.104, 5.148], [1.819, 3.884, 7.864], [4.148, 8.184, 5.812], [5.887, 1.155, 8.464], [1.2, 8.951, 5.872], [4.926, 4.071, 5.71], [9.696, 1.158, 8.204], [5.078, 9.391, 5.223], [2.459, 3.203, 12.451], [7.633, 4.25, 11.675], [1.77, 10.483, 5.884], [5.759, 2.565, 7.673], [5.542, 6.109, 14.66], [4.348, 2.649, 23.428], [0.347, 9.653, 21.839], [6.769, 4.358, 20.146], [4.177, 4.536, 19.953], [5.303, 9.598, 19.746], [7.014, 7.899, 22.325], [1.148, 9.941, 17.858], [4.35, 6.148, 23.426], [3.204, 0.9, 23.849], [4.198, 8.759, 14.889], [5.646, 7.898, 23.797], [4.224, 3.095, 17.851], [0.35, 6.151, 21.839], [5.598, 9.652, 21.841], [3.93, 1.016, 16.619], [0.395, 4.399, 23.794], [8.124, 2.649, 22.036], [8.126, 6.149, 22.034], [2.85, 4.567, 18.268], [4.298, 7.691, 20.039], [1.612, 4.852, 16.467], [7.201, 6.134, 18.307], [5.575, 6.118, 19.708], [9.143, 9.814, 18.011], [1.486, 0.892, 20.075], [8.454, 4.399, 23.847], [0.231, 6.182, 19.785], [5.595, 2.65, 21.84], [3.206, 7.9, 23.848], [1.532, 4.346, 20.073], [1.441, 8.124, 20.24], [0.344, 2.648, 21.836], [9.599, 2.648, 23.424], [3.203, 4.4, 23.852], [9.29, 2.502, 18.132], [5.645, 4.398, 23.797], [9.602, 9.648, 23.427], [6.685, 0.838, 20.239], [9.599, 6.148, 23.424], [0.398, 0.9, 23.796], [8.045, 4.209, 18.221], [1.762, 4.399, 22.323], [2.876, 9.65, 22.037], [2.754, 0.8, 18.273], [5.598, 6.149, 21.84], [4.521, 5.933, 17.805], [9.496, 7.771, 19.55], [9.53, 4.554, 19.699], [8.456, 0.901, 23.851], [4.35, 9.65, 23.426], [7.012, 0.899, 22.326], [6.773, 7.944, 20.102], [0.042, 9.707, 19.648], [7.931, 8.084, 18.089], [1.488, 2.662, 18.049], [2.873, 2.65, 22.038], [2.877, 6.148, 22.037], [5.246, 2.789, 19.769], [5.646, 0.901, 23.798], [1.762, 0.899, 22.322], [5.636, 2.454, 16.313], [2.488, 8.12, 12.465], [8.124, 9.65, 22.043], [1.764, 7.899, 22.323], [4.199, 1.014, 19.682], [8.455, 7.896, 23.851], [0.397, 7.901, 23.795], [7.012, 4.399, 22.323], [9.442, 0.888, 20.028], [7.908, 0.876, 18.567], [0.151, 2.637, 19.709], [7.733, 8.618, 10.791], [5.876, 7.988, 14.676], [6.67, 8.686, 13.227], [8.773, 1.333, 15.278], [0.095, 9.158, 16.412], [1.163, 5.493, 12.356], [4.013, 0.098, 15.053], [2.816, 7.894, 18.98], [7.451, 1.238, 16.52], [6.612, 9.7, 18.238], [9.585, 4.824, 16.949], [6.446, 1.694, 13.168], [5.517, 0.993, 14.606], [3.072, 8.122, 10.828], [0.736, 0.948, 14.128], [1.831, 6.423, 18.477], [7.929, 2.232, 13.981], [0.197, 6.237, 15.996], [3.63, 9.432, 18.416], [2.273, 10.454, 14.397], [0.354, 3.468, 16.634], [9.951, 10.319, 15.045], [6.65, 2.557, 18.35], [5.955, 5.928, 16.571], [6.72, 4.248, 16.566], [0.004, 2.249, 15.33], [2.418, 8.508, 14.195], [4.889, 3.582, 14.786], [9.631, 7.603, 16.842], [9.83, 7.402, 12.01]]}, "structure_after_r2SCAN": {"cell_angstrom": [10.5, 10.5, 29.0], "elements": "Si O Si O O Si Si O Si O O O O Si O Si O O O O Si O Si O O Si Si Si O O O O Si O O Si O O O Si O O O Si O Si O O O O O O O Si Si O O O O O O O Si Si Si O Si O O Si O O O Hf O O O Hf Hf O Hf O O O O O O O O O O Hf O O O Hf O O O Hf O O O O O Hf O O O Hf O Hf O Hf Hf O Hf O O O O O Hf Hf O Hf Hf O O O Hf O Hf Hf O O Hf O O O Hf O Hf Hf O Ga O Ga Ga O Ga Ga O O O Ga O Ga Ga O O Ga O O Ga O O Ga O O Ga O O O", "tags": "000011000110111111111010000111101010110101001101010011001110000000001100122111212212122122211111112122112221221221221211122211112212211221222111111111111111111111111111111111", "positions_angstrom": [[4.75, 7.036, 8.495], [2.42, 5.132, 5.749], [0.911, 1.338, 6.014], [9.968, 1.146, 5.245], [7.606, 0.507, 11.913], [7.489, 5.825, 9.11], [4.015, 5.354, 6.127], [6.361, 6.863, 8.705], [9.177, 10.267, 5.678], [10.242, 8.513, 9.536], [5.252, 2.102, 11.709], [8.077, 5.046, 7.848], [3.897, 5.479, 12.718], [4.43, 0.986, 10.902], [6.969, 4.848, 10.278], [10.181, 6.136, 12.65], [2.895, 4.943, 10.332], [10.156, 6.181, 14.225], [4.526, 0.958, 9.287], [2.239, 8.586, 9.255], [1.658, 4.599, 9.315], [4.184, 5.686, 7.736], [6.757, 9.565, 11.703], [8.884, 2.545, 7.96], [4.571, 6.675, 5.339], [6.017, 2.934, 6.102], [1.333, 4.062, 6.343], [8.204, 1.398, 10.606], [9.045, 5.087, 12.12], [8.15, 2.856, 11.239], [5.184, 10.011, 11.325], [9.097, 10.41, 7.318], [2.593, 4.917, 11.945], [2.568, 8.235, 5.358], [2.82, 1.179, 11.114], [8.727, 3.839, 6.987], [1.356, 8.284, 15.399], [7.064, 1.135, 9.526], [7.56, 3.459, 5.897], [9.114, 7.926, 10.515], [10.188, 4.301, 6.35], [6.721, 7.997, 16.127], [1.618, 2.688, 5.508], [0.97, 7.788, 8.711], [1.019, 6.116, 8.995], [1.654, 2.325, 11.416], [4.386, 8.223, 7.435], [0.495, 1.596, 12.27], [6.209, 0.022, 7.354], [9.556, 0.936, 9.829], [0.701, 8.116, 7.176], [10.209, 9.089, 5.158], [1.046, 3.276, 10.191], [5.187, 5.033, 13.6], [6.171, 10.5, 5.724], [0.667, 1.459, 7.614], [8.729, 6.573, 9.769], [6.473, 4.536, 12.723], [4.391, 7.276, 10.044], [5.818, 1.536, 5.263], [7.659, 10.104, 5.148], [1.819, 3.884, 7.864], [4.148, 8.184, 5.812], [5.887, 1.155, 8.464], [1.2, 8.951, 5.872], [4.926, 4.071, 5.71], [9.696, 1.158, 8.204], [5.078, 9.391, 5.223], [2.397, 3.38, 12.428], [7.695, 4.375, 11.64], [1.77, 10.483, 5.884], [5.759, 2.565, 7.673], [5.532, 6.391, 14.482], [4.44, 3.056, 23.149], [0.44, 10.06, 21.561], [6.851, 4.742, 19.877], [4.263, 4.939, 19.715], [5.37, 9.997, 19.473], [7.106, 8.306, 22.046], [1.208, 10.338, 17.621], [4.443, 6.555, 23.148], [3.297, 1.307, 23.571], [4.236, 9.083, 14.736], [5.739, 8.304, 23.518], [4.308, 3.471, 17.628], [0.442, 6.558, 21.56], [5.691, 10.059, 21.562], [3.998, 1.407, 16.399], [0.488, 4.806, 23.515], [8.216, 3.056, 21.757], [8.219, 6.556, 21.755], [2.948, 4.96, 17.996], [4.38, 8.081, 19.741], [1.784, 5.217, 16.193], [7.302, 6.495, 18.077], [5.647, 6.506, 19.446], [9.212, 10.174, 17.787], [1.579, 1.294, 19.826], [8.547, 4.806, 23.568], [0.292, 6.547, 19.496], [5.688, 3.057, 21.562], [3.299, 8.307, 23.57], [1.621, 4.745, 19.779], [1.535, 8.514, 19.964], [0.437, 3.055, 21.558], [9.692, 3.055, 23.145], [3.296, 4.807, 23.573], [9.353, 2.879, 17.898], [5.738, 4.805, 23.518], [9.695, 10.055, 23.149], [6.766, 1.222, 19.979], [9.692, 6.555, 23.146], [0.49, 1.307, 23.518], [8.134, 4.576, 18.018], [1.855, 4.806, 22.045], [2.969, 10.057, 21.758], [2.818, 1.192, 18.045], [5.691, 6.556, 21.561], [4.618, 6.283, 17.548], [9.582, 8.148, 19.317], [9.596, 4.908, 19.533], [8.549, 1.308, 23.573], [4.442, 10.056, 23.147], [7.105, 1.306, 22.047], [6.861, 8.341, 19.827], [0.116, 10.078, 19.409], [7.974, 8.457, 17.848], [1.565, 3.034, 17.784], [2.966, 3.057, 21.76], [2.97, 6.555, 21.758], [5.318, 3.185, 19.514], [5.739, 1.308, 23.52], [1.855, 1.306, 22.043], [5.73, 2.774, 16.108], [2.488, 8.336, 12.384], [8.217, 10.057, 21.765], [1.857, 8.306, 22.044], [4.285, 1.395, 19.427], [8.548, 8.304, 23.572], [0.49, 8.308, 23.517], [7.105, 4.806, 22.044], [9.536, 1.273, 19.784], [7.997, 1.253, 18.332], [0.229, 3.025, 19.446], [7.745, 8.828, 10.651], [5.868, 8.262, 14.517], [6.755, 8.786, 13.08], [8.856, 1.718, 15.081], [0.119, 9.519, 16.239], [1.193, 5.715, 12.15], [4.079, 0.429, 14.878], [2.887, 8.286, 18.693], [7.544, 1.583, 16.313], [6.67, 10.091, 17.969], [9.802, 5.233, 16.876], [6.519, 1.916, 12.998], [5.622, 1.249, 14.453], [3.111, 8.24, 10.771], [0.793, 1.232, 14.006], [1.901, 6.821, 18.182], [7.936, 2.602, 13.835], [0.32, 6.621, 15.841], [3.697, 9.827, 18.147], [2.336, 10.766, 14.25], [0.503, 3.87, 16.362], [9.983, 10.663, 14.883], [6.733, 2.931, 18.118], [6.063, 6.228, 16.346], [6.873, 4.583, 16.313], [0.084, 2.614, 15.117], [2.467, 8.826, 14.071], [4.877, 3.87, 14.663], [9.662, 7.961, 16.626], [9.762, 7.565, 11.96]]}, "run_times": ["melt and quench of 2 cells with the learned potential PET-MAD, 64 runs (174 atoms): 2,351 to 6,699 s each on 4 vCPUs (AMD EPYC, Intel Xeon).", "r²SCAN relaxation, 128 runs (174 atoms): 99 to 1,350 s each on 16 vCPUs (AMD EPYC, Intel Xeon).", "HSE06 single point, 4 runs (174 atoms): 418 to 975 s each on 16 vCPUs (AMD EPYC, Intel Xeon)."]}